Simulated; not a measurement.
{"formula": "PuH2", "space_group": "Fm-3m", "property": "Bader charges", "method": {"name": "r²SCAN, with Bader's analysis of the density", "program": "our DFT code", "known_error": "In our tests on over 100 crystals, our DFT code's and VASP's mean charges of an element differed by 0.01 e in the median, and by about 0.3 e at most, in perchlorates, where our DFT code's match a calculation with all the electrons."}, "notes": ["A Bader charge is not an oxidation state: in a salt it's usually smaller, and in an alloy it also counts how the atoms share the space.", "Our own script averages the atoms' charges, and gives any maximum of the density on a bond between two like atoms of a non-metal or metalloid to those atoms.", "Electrons between the atoms, as in an electride, count as an atom's unless the density has a maximum there.", "The values leave out spin–orbit coupling.", "The remaining notes are on the crystal's structure and ground state.", "A partly filled 5f shell has several states in r²SCAN, and a calculation can end in one that is up to 0.1 eV per atom above the lowest, with another gap and another ranking of the magnetic orders.", "DFT can miss strong correlation in the 5f bands of plutonium, so the real states at the Fermi level may be quite different.", "The ground state's two gaps alone don't show whether spin–orbit coupling has inverted the bands.", "r²SCAN can give a metal moments that are too large, or that the real one lacks, and can choose the wrong order."], "caution": "The crystal's structure or ground state is in some doubt; see the notes after the results.", "structure": {"cell": {"a": 5.334}, "sites": [["Pu", "4a", 0, 0, 0], ["H", "8c", 0.25, 0.25, 0.25]], "relaxed_in": "r²SCAN", "starting_structure": "a measured one from the Crystallography Open Database"}, "values": {"mean_charges_e": {"Pu": 1.42, "H": -0.71}, "mean_basin_volumes_Å3": {"Pu": 22.4, "H": 7.8}}, "ground_state": {"method": "r²SCAN", "program": "our DFT code", "energy_above_hull_meV_per_atom": 0, "magnetic_order": "antiferromagnetic"}, "notes_on_the_results": {"notes": ["The remaining notes are on the crystal's structure and ground state.", "The ground state's moments on plutonium are the spins alone, without the orbital moments that spin–orbit coupling brings. The real moments on plutonium, and their order, may be quite different, or they may vanish.", "In its magnetic order, a distortion strains the crystal by up to 1.8% and shifts atoms by up to 0.05 Å, which is averaged out in the structure that is given.", "The ground state's bands, in r²SCAN, touch or overlap only slightly, and that functional can close a real gap."]}, "run_times": {"this_property": ["Our DFT code, r²SCAN single point with Bader charges (6 atoms, 500 k-points, spin-polarised): 12 s on 4 vCPUs (AMD EPYC)."]}}